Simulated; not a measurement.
{"series": "Guests put into the same voids of amorphous Ta₅₀N₃₂O₁₈, in which only the guest changes", "guest": "Ir", "host": "amorphous Ta₅₀N₃₂O₁₈", "what": "One extra Ir atom, put in turn into each cell's roomiest void and the roomiest that lies 4.5 Å or more from that, and the lowest way that was found out of the place in which it comes to rest. That can be the site of a host atom, which it has pushed away. These are single hops, often uphill or with neighbours moving too, and not a path across the film.", "method": "Plane-wave PAW DFT in our DFT code, in neutral cells at the host's own lattice, with a Gaussian smearing of 0.1 eV and no vibrational terms. r²SCAN relaxed the atoms to about 0.025 eV/Å, and ran climbing-image elastic bands to 0.06, at the one k-point (¼, ¼, ¼) and without the program's default test that a top has only one unstable direction. Its energies are single points with a search for lower electronic states, on a shifted 2×2×2 mesh, with a smooth cutoff centred on 570 eV, and are extrapolated to no smearing. PBEsol and RPBE have the same structures, scaled to the host's volume in that functional, with no relaxation or search of their own, so a very low barrier can come out negative. They start from r²SCAN's state, or for a foreign guest from V to Ni afresh, with a moment on it.", "search": "The learned potential PET-MAD-S 1.6 let the guest fall, up to six times, to any lower state that it found within 2 Å or behind a barrier under 0.3 eV. It then pulled it in up to 16 directions until it rested in a well 2 Å or more away, and relaxed up to six of those paths. r²SCAN ran up to four of the lowest. From r²SCAN's start, another learned potential then made bands to up to 32 points around the guest, and r²SCAN ran up to three of the lowest. Where r²SCAN met a lower start, both searches proposed again from there, for up to six rounds in all. r²SCAN's lowest band from the last start that moves the guest 1.8 Å or more is given, with any that ends in a well preferred. In 1 of the voids a like guest's result pointed to a much lower path or site, so its path, or its whole structure with this guest in its place, was tried too, with more rounds from any lower start. ", "definitions": "The solution energy is the cell's with the guest, less the host's and that of an atom of the guest's element. Where the host relaxed to a lower state once the guest was taken out, that state is the reference (host_settled_by_eV). The barrier is the path's top over its start, and the top over the element is the sum of those two. Any settling of the glass along the path counts in its top and end. Where the guest's resting place includes the chief moves of a still lower state, which the same cell reached once a guest was taken out in another run, that one is the reference (host_settled_in_another_run_by_eV). An element's reference is its crystal, relaxed in each functional: face-centred cubic Ir. A rate is (kT/h) exp(−barrier/kT), with that prefactor assumed, for a guest that is already at the start. It ignores the hop back, and so is no rate of diffusion. Neighbours lie within 0.45 Å of the sum of the two covalent radii. Charges and volumes are Bader's, and are null where the program warned of unstable basins at or beside the guest, and for Be, whose charges proved erratic. Moments are Hirshfeld's, and in a host that is otherwise no magnet a small one on the cell alone may be an artefact. atoms_near lists those within 3.6 Å of the guest, by their x, y and z from it in Å. band is at the one k-point, and gives each image's distance of the guest from its start in Å, and its energy in eV. Of the other bands, an unfinished one was usually stopped as too high, so its top is no saddle, and one to no well ends under 0.05 eV below its top. band's_warnings are the program's own codes. estimated_change_at_a_relaxed_volume_eV comes from the pressures and the bulk modulus, and isn't included in any value.", "lab_check": "This missed its check. It rests on three loose measurements of Cu's activation energy, with a mark of 25% on average. The last probably includes the energy of solution, and our mean top over the element is 58% under it. We found no value that we could use for amorphous Ta–N, Ta–Si–N, Ti–Si–N, W–N or a carbide. In 32 scored cases in metallic glasses the same barrier was on average 53% off, and too low in all. So these single hops' barriers and rates shouldn't be taken for those of long-range diffusion. No solution energy was checked.", "known_errors": "Sites differ, so in nitrides and carbides a case's mean solution energy has a standard error of about 0.24 eV (34% of its typical size), and its mean barrier one of 0.23 eV (18%). In other hosts those are 0.16 eV (26%) and 0.18 eV (16%). A missed path leaves a barrier too high, and a missed site leaves a solution energy too high and usually its barrier too low. A settling of the glass that no run exposed counts as binding, and leaves a solution energy too low. The later rounds of the search lowered the first round's top by over 0.1 eV in 161 of 791 voids. In 5% of hops the motion across the top is chiefly the host's, so the barrier of the guest's own step may differ. In 15 cases, a search twice as hard from another seed moved 90 solution energies by a mean of 0.24 eV (31% of their mean size): 22 down and 14 up by over 0.1 eV, and at worst by 2.0. It moved 88 barriers by a mean of 0.29 eV (22% of their mean size): 22 down and 24 up by over 0.1 eV, and at worst by 2.5. It moved those 15 cases' mean barriers by a mean of 0.16 eV (12% of their mean size). Going from the one k-point to the mesh moved 1309 barriers of voids and vacancies by a mean of 0.05 eV (5% of their mean size), and a 3×3×3 mesh then moved 16 voids' barriers by a mean of 0.02 eV (1% of their mean size). VASP's r²SCAN, on the same structures, differed from 23 barriers by a mean of 0.005 eV (0.5% of their mean size). The test of a top's order left 13 voids' barriers unchanged, 12 of them in metallic glasses. Three more, in trial cells of nitrides, gave no comparison, as the repeat found a lower start. No larger cell was tried.", "the_host": {"cells": "3 periodic cells with no surface, chosen from four or five for a low energy and no strong Bragg peak, though so small a cell can be partly ordered or demixed. Learned potentials quenched them from the melt (NEP89, under 1 GPa, at about 100 and 600 K/ps; PET-MAD-S 1.6 at about 300 K/ps), with springs to keep hot anions from pairing. The learned PET-MAD-S 1.6 annealed each briefly and kept whichever of 410 or more local disturbances, swaps of unlike atoms among them, lowered it, and r²SCAN relaxed it to about zero stress. Such a glass can still settle further, and a deposited film can be more porous, less pure or crystalline.", "atoms_in_a_cell": {"N": 36, "O": 20, "Ta": 56}, "in_r²SCAN_without_spin": {"density_g_cm3": 13.16, "one_cell's_rough_bulk_modulus_GPa": 230, "states_at_the_Fermi_level_per_eV_and_atom": 0.28, "mean_Bader_charges_e": {"N": -1.71, "O": -1.29, "Ta": 1.56}}}, "over_the_voids": {"solution_energy_eV": {"count": 6, "mean": {"r²SCAN": 0.5, "PBEsol": 0.7, "RPBE": 0.87}, "r²SCAN's_range": [-0.85, 1.78], "r²SCAN's_standard_error": 0.37, "methods'_agreement_beyond_0.05_eV": {"on_each_member's_sign": {"agree": 5, "disagree": 0, "too_close_to_tell": 1}, "on_each_pair's_order": {"agree": 15, "disagree": 0}}}, "barrier_eV": {"count": 6, "mean": {"r²SCAN": 1.87, "PBEsol": 1.83, "RPBE": 1.76}, "r²SCAN's_range": [1.1, 2.55], "r²SCAN's_standard_error": 0.25, "methods'_agreement_beyond_0.05_eV": {"on_each_member's_sign": {"agree": 6, "disagree": 0}, "on_each_pair's_order": {"agree": 13, "disagree": 1, "too_close_to_tell": 1}}}, "top_over_the_element_eV": {"count": 6, "mean": {"r²SCAN": 2.37, "PBEsol": 2.53, "RPBE": 2.62}, "r²SCAN's_range": [1.49, 3.52], "r²SCAN's_standard_error": 0.37, "methods'_agreement_beyond_0.05_eV": {"on_each_member's_sign": {"agree": 6, "disagree": 0}, "on_each_pair's_order": {"agree": 12, "disagree": 3}}}}, "voids": [{"cell": 1, "solution_energy_eV": {"r²SCAN": -0.85, "PBEsol": -0.77, "RPBE": -0.68}, "barrier_eV": {"r²SCAN": 2.37, "PBEsol": 2.81, "RPBE": 2.28}, "top_over_the_element_eV": {"r²SCAN": 1.52, "PBEsol": 2.04, "RPBE": 1.6}, "end_over_start_eV": {"r²SCAN": 0.98, "PBEsol": 1.15, "RPBE": 1.12}, "log10_of_the_hop's_rate_per_s": {"100 °C": {"r²SCAN": -19.1, "PBEsol": -25.1, "RPBE": -17.9, "spread": 7.2}, "400 °C": {"r²SCAN": -4.6, "PBEsol": -7.9, "RPBE": -3.9, "spread": 4.0}}, "in_r²SCAN": {"start's_distance_from_the_void_Å": 2.3, "at_the_start": {"neighbours": {"Ta": {"count": 8, "shortest_Å": 2.57, "mean_Å": 2.82}}, "charge_e": -1.82, "volume_Å³": 25.4, "moment_μB": 0.0, "atoms_near": "Ta 0.84 -2.37 -0.53; Ta -2.35 0.98 -0.41; Ta 0.97 2.41 -0.06; Ta 2.29 0.24 -1.47; Ta -0.30 1.29 -2.48; Ta -1.36 0.51 2.64; Ta 0.26 -2.04 2.27; O 0.61 -0.06 3.03; N -1.80 -1.43 2.13; Ta -2.22 -2.29 0.26; N -2.08 2.08 1.41; N -0.57 3.07 -1.23; N 1.85 -1.65 -2.27; O 1.77 2.24 1.87; N -3.43 -0.51 0.31; N 1.62 2.16 -2.21; O 3.01 1.84 -0.26"}, "host_atoms_displaced_over_1_Å_at_the_start": {"N": 2, "Ta": 1}, "rise_in_the_cell's_pressure_on_insertion_GPa": 3.19, "estimated_change_at_a_relaxed_volume_eV": {"solution_energy": -0.19, "barrier": -0.41}, "at_the_top": {"neighbours": {"Ta": {"count": 8, "shortest_Å": 2.43, "mean_Å": 2.88}}, "charge_e": -1.65, "volume_Å³": 24.5, "moment_μB": 0.0}, "moving_most_across_the_top": "the guest", "at_the_end": {"neighbours": {"N": {"count": 1, "shortest_Å": 2.07, "mean_Å": 2.07}, "Ta": {"count": 7, "shortest_Å": 2.59, "mean_Å": 2.79}}, "charge_e": -1.24, "volume_Å³": 22.7, "moment_μB": 0.0}, "jump_Å": 2.59, "neighbours_left_behind": 4, "other_atoms_that_moved_over_1_Å": ["Ta 2.3", "Ta 2.1", "N 1.7", "O 1.3", "Ta 1.2"], "band": [[0.0, 0.0], [0.9, 0.59], [1.1, 0.38], [1.1, -0.03], [1.2, 1.31], [1.2, 1.39], [1.2, 1.88], [1.4, 2.37], [2.3, 1.06], [2.6, 0.81], [2.6, 1.11]], "band's_warnings": ["neb_end_point"], "other_bands'_tops_eV": ["3.39 (unfinished)", "5.18 (unfinished)"], "moved_with_spin": false, "rise_in_the_cell's_pressure_from_start_to_top_GPa": 2.51}}, {"cell": 1, "doubts": ["Some of these results are doubtful; see the notes after them."], "solution_energy_eV": {"r²SCAN": 1.78, "PBEsol": 1.94, "RPBE": 2.11}, "barrier_eV": {"r²SCAN": 1.1, "PBEsol": 1.09, "RPBE": 1.06}, "top_over_the_element_eV": {"r²SCAN": 2.88, "PBEsol": 3.03, "RPBE": 3.17}, "end_over_start_eV": {"PBEsol": -0.43, "RPBE": -0.73}, "log10_of_the_hop's_rate_per_s": {"100 °C": {"r²SCAN": -1.9, "PBEsol": -1.9, "RPBE": -1.4, "spread": 0.5}, "400 °C": {"r²SCAN": 4.9, "PBEsol": 5.0, "RPBE": 5.2, "spread": 0.3}}, "host_settled_by_eV": {"r²SCAN": 0.33}, "in_r²SCAN": {"start's_distance_from_the_void_Å": 2.0, "at_the_start": {"neighbours": {"O": {"count": 2, "shortest_Å": 2.09, "mean_Å": 2.13}, "Ta": {"count": 6, "shortest_Å": 2.39, "mean_Å": 2.84}}, "charge_e": -0.7, "volume_Å³": 21.8, "moment_μB": 0.0, "atoms_near": "O 0.61 1.73 -1.01; O 1.18 -1.82 0.01; Ta -1.07 0.25 2.12; Ta -1.56 1.75 -0.92; Ta -2.18 -1.46 -0.21; O -0.76 -1.83 -1.91; Ta -0.08 -2.29 1.66; N 0.66 -0.59 2.79; Ta 1.23 -2.19 -1.93; O 1.42 -0.47 -2.88; O -2.35 0.52 -2.38; N -0.92 -3.34 0.10; Ta 0.82 1.57 -3.02"}, "host_atoms_displaced_over_1_Å_at_the_start": {"N": 1, "O": 1}, "rise_in_the_cell's_pressure_on_insertion_GPa": 2.38, "estimated_change_at_a_relaxed_volume_eV": {"solution_energy": -0.15, "barrier": 0.05}, "at_the_top": {"neighbours": {"O": {"count": 2, "shortest_Å": 1.97, "mean_Å": 2.1}, "Ta": {"count": 6, "shortest_Å": 2.36, "mean_Å": 2.86}}, "charge_e": -0.37, "volume_Å³": 20.1, "moment_μB": 0.0}, "moving_most_across_the_top": "Ta, 2.4 Å from the guest", "at_the_end": {"neighbours": {"O": {"count": 2, "shortest_Å": 2.12, "mean_Å": 2.3}, "Ta": {"count": 5, "shortest_Å": 2.42, "mean_Å": 2.71}}, "charge_e": -0.76, "volume_Å³": 20.2, "moment_μB": 0.0}, "jump_Å": 2.37, "neighbours_left_behind": 6, "other_atoms_that_moved_over_1_Å": ["Ta 2.4"], "band": [[0.0, 0.0], [0.0, 0.25], [0.1, 0.12], [0.0, 0.18], [0.1, 0.14], [0.8, 0.97], [1.0, 0.92], [1.3, 0.83], [1.4, 1.14], [2.3, -0.28], [2.4, -0.74]], "other_bands'_tops_eV": ["1.85", "1.67 (unfinished)", "2.00 (unfinished)", "2.04 (unfinished)"], "moved_with_spin": false, "rise_in_the_cell's_pressure_from_start_to_top_GPa": -0.55}, "notes_on_the_results": {"doubts": ["The host settled by 0.3 eV around this guest, so its cell is no longer quite the one that other guests met."]}}, {"cell": 2, "solution_energy_eV": {"PBEsol": 0.55, "RPBE": 0.89}, "barrier_eV": {"PBEsol": 1.19, "RPBE": 1.24}, "top_over_the_element_eV": {"PBEsol": 1.74, "RPBE": 2.13}, "end_over_start_eV": {"r²SCAN": 0.19, "PBEsol": 0.21, "RPBE": 0.02}, "log10_of_the_hop's_rate_per_s": {"100 °C": {"r²SCAN": -6.0, "PBEsol": -3.1, "RPBE": -3.9, "spread": 2.9}, "400 °C": {"r²SCAN": 2.6, "PBEsol": 4.3, "RPBE": 3.8, "spread": 1.7}}, "in_r²SCAN": {"start's_distance_from_the_void_Å": 1.2, "at_the_start": {"neighbours": {"Ta": {"count": 5, "shortest_Å": 2.51, "mean_Å": 2.67}}, "charge_e": -1.09, "volume_Å³": 24.2, "moment_μB": 0.0}, "host_atoms_displaced_over_1_Å_at_the_start": {"N": 2, "O": 1, "Ta": 1}, "rise_in_the_cell's_pressure_on_insertion_GPa": 0.44, "estimated_change_at_a_relaxed_volume_eV": {"solution_energy": -0.01, "barrier": -0.06}, "at_the_top": {"neighbours": {"Ta": {"count": 7, "shortest_Å": 2.33, "mean_Å": 2.81}}, "charge_e": -1.87, "volume_Å³": 29.0, "moment_μB": 0.0}, "moving_most_across_the_top": "the guest", "at_the_end": {"neighbours": {"Ta": {"count": 8, "shortest_Å": 2.47, "mean_Å": 2.7}}, "charge_e": -2.21, "volume_Å³": 25.2, "moment_μB": 0.0}, "jump_Å": 2.51, "neighbours_left_behind": 1, "other_atoms_that_moved_over_1_Å": ["O 1.9", "N 1.1"], "band": [[0.0, 0.0], [0.3, 0.31], [0.4, 1.05], [0.6, 1.03], [0.9, 1.22], [1.5], [2.1, 1.4], [2.4, 0.44], [2.4, 0.12], [2.4, 0.01], [2.5, 0.31]], "band's_warnings": ["neb_end_point"], "other_bands'_tops_eV": ["1.62", "1.85 (unfinished)", "2.33 (unfinished)", "2.17 (unfinished)"], "moved_with_spin": false, "rise_in_the_cell's_pressure_from_start_to_top_GPa": 1.38}}, {"cell": 2, "took_the_site_of_a_host_atom": "O", "solution_energy_eV": {"r²SCAN": -0.01, "PBEsol": 0.3, "RPBE": 0.35}, "barrier_eV": {"r²SCAN": 1.5, "PBEsol": 1.21, "RPBE": 1.37}, "top_over_the_element_eV": {"r²SCAN": 1.49, "PBEsol": 1.51, "RPBE": 1.72}, "end_over_start_eV": {"r²SCAN": 0.56, "PBEsol": 0.37, "RPBE": 0.57}, "log10_of_the_hop's_rate_per_s": {"100 °C": {"r²SCAN": -7.4, "PBEsol": -3.5, "RPBE": -5.7, "spread": 3.9}, "400 °C": {"r²SCAN": 1.9, "PBEsol": 4.1, "RPBE": 2.9, "spread": 2.2}}, "host_settled_in_another_run_by_eV": {"r²SCAN": 0.3}, "in_r²SCAN": {"start's_distance_from_the_void_Å": 1.3, "at_the_start": {"neighbours": {"N": {"count": 1, "shortest_Å": 2.3, "mean_Å": 2.3}, "O": {"count": 1, "shortest_Å": 2.51, "mean_Å": 2.51}, "Ta": {"count": 7, "shortest_Å": 2.44, "mean_Å": 2.78}}, "charge_e": -1.34, "volume_Å³": 22.3, "moment_μB": 0.0}, "host_atoms_displaced_over_1_Å_at_the_start": {"N": 1, "O": 1}, "rise_in_the_cell's_pressure_on_insertion_GPa": 1.44, "estimated_change_at_a_relaxed_volume_eV": {"solution_energy": 0.03, "barrier": 0.0}, "at_the_top": {"neighbours": {"N": {"count": 1, "shortest_Å": 2.19, "mean_Å": 2.19}, "Ta": {"count": 8, "shortest_Å": 2.53, "mean_Å": 2.87}}, "charge_e": -1.37, "volume_Å³": 22.7, "moment_μB": 0.0}, "moving_most_across_the_top": "the guest", "at_the_end": {"neighbours": {"N": {"count": 1, "shortest_Å": 2.27, "mean_Å": 2.27}, "Ta": {"count": 10, "shortest_Å": 2.46, "mean_Å": 2.94}}, "charge_e": -1.33, "volume_Å³": 20.9, "moment_μB": 0.0}, "jump_Å": 1.96, "neighbours_left_behind": 4, "other_atoms_that_moved_over_1_Å": ["Ta 1.7", "O 1.2", "Ta 1.0"], "band": [[0.0, 0.0], [0.0, 0.35], [0.0, 0.01], [0.1, 0.71], [0.2, 0.96], [0.9, 1.5], [1.8, 0.97], [2.0, 0.55], [2.1, 0.4], [1.9, 0.55], [2.0, 0.56]], "band's_warnings": ["neb_end_point"], "other_bands'_tops_eV": ["1.59", "1.83", "2.39 (unfinished)", "2.53 (unfinished)", "2.63 (unfinished)"], "moved_with_spin": false, "rise_in_the_cell's_pressure_from_start_to_top_GPa": -0.37}}, {"cell": 3, "doubts": ["Some of these results are doubtful; see the notes after them."], "solution_energy_eV": {"r²SCAN": 0.97, "PBEsol": 1.4, "RPBE": 1.36}, "barrier_eV": {"r²SCAN": 2.55, "PBEsol": 2.48, "RPBE": 2.41}, "top_over_the_element_eV": {"r²SCAN": 3.52, "PBEsol": 3.88, "RPBE": 3.77}, "end_over_start_eV": {"r²SCAN": 1.72, "PBEsol": 1.49, "RPBE": 1.68}, "log10_of_the_hop's_rate_per_s": {"100 °C": {"r²SCAN": -21.6, "PBEsol": -20.6, "RPBE": -19.6, "spread": 2.0}, "400 °C": {"r²SCAN": -6.0, "PBEsol": -5.4, "RPBE": -4.9, "spread": 1.1}}, "in_r²SCAN": {"start's_distance_from_the_void_Å": 2.5, "at_the_start": {"neighbours": {"O": {"count": 1, "shortest_Å": 2.07, "mean_Å": 2.07}, "Ta": {"count": 5, "shortest_Å": 2.45, "mean_Å": 2.76}}, "charge_e": -1.2, "volume_Å³": 26.5, "moment_μB": 0.0}, "host_atoms_displaced_over_1_Å_at_the_start": {"O": 3, "Ta": 1}, "rise_in_the_cell's_pressure_on_insertion_GPa": 2.32, "estimated_change_at_a_relaxed_volume_eV": {"solution_energy": -0.1, "barrier": -0.02}, "at_the_top": {"neighbours": {"N": {"count": 1, "shortest_Å": 2.25, "mean_Å": 2.25}, "Ta": {"count": 7, "shortest_Å": 2.4, "mean_Å": 2.9}}, "charge_e": -1.02, "volume_Å³": 24.7, "moment_μB": 0.0}, "moving_most_across_the_top": "the guest", "at_the_end": {"neighbours": {"N": {"count": 1, "shortest_Å": 2.13, "mean_Å": 2.13}, "Ta": {"count": 9, "shortest_Å": 2.41, "mean_Å": 2.85}}, "charge_e": -1.43, "volume_Å³": 23.3, "moment_μB": 0.0}, "jump_Å": 2.36, "neighbours_left_behind": 3, "other_atoms_that_moved_over_1_Å": ["Ta 1.3", "Ta 1.0"], "band": [[0.0, 0.0], [0.0, 0.08], [0.1, 0.5], [0.3, 0.99], [0.6, 1.87], [1.2, 2.67], [1.7, 2.35], [2.1, 2.02], [2.4, 1.87]], "other_bands'_tops_eV": ["3.05", "2.98 (unfinished)", "3.31 (unfinished)"], "moved_with_spin": false, "rise_in_the_cell's_pressure_from_start_to_top_GPa": 0.18}, "notes_on_the_results": {"doubts": ["The guest was still finding lower places when its search ended, so fewer ways out of the last were tried."]}}, {"cell": 3, "barrier_eV": {"PBEsol": 2.19, "RPBE": 2.17}, "end_over_start_eV": {"PBEsol": 1.96, "RPBE": 1.98}, "log10_of_the_hop's_rate_per_s": {"100 °C": {"r²SCAN": -18.4, "PBEsol": -16.7, "RPBE": -16.4, "spread": 2.0}, "400 °C": {"r²SCAN": -4.2, "PBEsol": -3.2, "RPBE": -3.1, "spread": 1.1}}, "in_r²SCAN": {"start's_distance_from_the_void_Å": 0.7, "at_the_start": {"neighbours": {"N": {"count": 1, "shortest_Å": 2.07, "mean_Å": 2.07}, "O": {"count": 1, "shortest_Å": 2.23, "mean_Å": 2.23}, "Ta": {"count": 9, "shortest_Å": 2.44, "mean_Å": 2.95}}, "charge_e": -0.93, "volume_Å³": 20.0, "moment_μB": 0.0}, "host_atoms_displaced_over_1_Å_at_the_start": {"O": 1}, "rise_in_the_cell's_pressure_on_insertion_GPa": 0.81, "estimated_change_at_a_relaxed_volume_eV": {"solution_energy": -0.01, "barrier": 0.01}, "at_the_top": {"neighbours": {"N": {"count": 2, "shortest_Å": 2.2, "mean_Å": 2.23}, "Ta": {"count": 8, "shortest_Å": 2.59, "mean_Å": 2.87}}, "charge_e": -0.91, "volume_Å³": 20.2, "moment_μB": 0.0, "atoms_near": "N 1.32 -0.05 1.76; N -0.86 -2.08 0.16; Ta 0.74 2.12 1.30; Ta 0.59 -0.07 -2.52; Ta -2.35 -0.87 -0.68; Ta 2.52 -0.70 -0.13; O -1.18 -0.97 -2.40; O 2.66 1.35 0.20; N -2.62 1.48 -0.38; Ta -0.17 -0.62 2.97; O -0.75 1.47 2.58; Ta -0.13 -2.64 -1.55; N 1.88 -1.87 -1.78; Ta -2.53 1.13 1.64; Ta 1.76 2.42 -1.28; O -2.06 -0.78 2.66; O 0.49 1.95 -2.85; N 2.27 -2.49 0.92"}, "moving_most_across_the_top": "the guest", "at_the_end": {"neighbours": {"N": {"count": 2, "shortest_Å": 1.94, "mean_Å": 1.94}, "Ta": {"count": 6, "shortest_Å": 2.64, "mean_Å": 2.81}}, "charge_e": -0.35, "volume_Å³": 19.2, "moment_μB": 0.0}, "jump_Å": 2.54, "neighbours_left_behind": 7, "other_atoms_that_moved_over_1_Å": ["Ta 1.1"], "band": [[0.0, 0.0], [0.1, 0.61], [0.1, 1.27], [0.0, 1.12], [0.2, 1.22], [0.5, 1.49], [1.1, 2.29], [1.6, 2.4], [1.9, 2.34], [2.4, 2.3], [2.5, 2.23]], "other_bands'_tops_eV": ["2.48", "2.48", "3.03 (unfinished)", "3.03 (unfinished)"], "proposed_paths_that_gave_no_band": 1, "moved_with_spin": false, "rise_in_the_cell's_pressure_from_start_to_top_GPa": -0.51}}], "run_times": ["a search for paths on the learned potential PET-MAD-S 1.6 (113 atoms): 6,656 s on 16 vCPUs (AMD EPYC).", "r²SCAN relaxations and elastic bands in our DFT code, for a guest in a void, 21 runs (113 atoms): 38 to 263 s each on one H200.", "searches for saddles and their ends with a learned potential, and not DFT, 15 runs (113 atoms): 42 to 157 s each on one shared H100.", "searches for lower electronic states, and single points in r²SCAN, PBEsol and RPBE, in our DFT code, 6 runs (112 to 113 atoms): 56 to 162 s each on one H200.", "a search for paths on the learned potential PET-MAD-S 1.6, 5 runs (113 atoms): 1,761 to 4,868 s each on 4 vCPUs (AMD EPYC).", "r²SCAN relaxations and elastic bands in our DFT code, for a guest in a void, 6 runs (113 atoms): 47 to 143 s each on one H100.", "searches for lower electronic states, and single points in r²SCAN, PBEsol and RPBE, in our DFT code (113 atoms): 156 s on one H100.", "r²SCAN relaxation of an element's crystal in our DFT code (1 atoms): 9 s on 8 vCPUs (AMD EPYC).", "PBEsol relaxation of an element's crystal in our DFT code (1 atoms): 7 s on 8 vCPUs (AMD EPYC).", "RPBE relaxation of an element's crystal in our DFT code (1 atoms): 7 s on 8 vCPUs (AMD EPYC).", "searches for lower electronic states, and single points in r²SCAN, PBEsol and RPBE, in our DFT code, 3 runs (112 atoms): 1,686 to 3,295 s each on 16 vCPUs (AMD EPYC, Intel Xeon)."]}